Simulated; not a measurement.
{"film": "amorphous InGaZnO₄ of low density (5.24 g/cm³)", "defect": "a proton", "series": "Protons in whole cells of amorphous In–Ga–Zn oxides, from film to film", "method": "Plane-wave PAW DFT in our DFT code, at the one k-point (¼, ¼, ¼) and at the film's own fixed lattice. r²SCAN found the structures, with the middle of a smooth cutoff at 330 eV in the searches and then at 540 eV. HSE06, DD-PBE0 and HISS are single points at those structures, at 510 eV. DD-PBE0 has 1/ε∞ = 0.307 of exact exchange, by the film's calculated ε∞, and HISS is a double range-separated hybrid. An even number of electrons was relaxed without spin, and then tested for a lower magnetic state in r²SCAN, but not in the hybrids. \"HSE06, relaxed\" has each structure converged again in HSE06. The search alone was at the k-point (½, ½, ½). A site is named by the metals about its O in the perfect film. The proton was relaxed from three starts on every O, and from more on the lower ones, with no anneal of the film. The hydride was relaxed in holes throughout the cell, and again about the lowest. A minimum or a hop wasn't kept if its atoms that move over 0.5 Å are 20 or more, and form a chain across the cell, and so join their own images. A glass can relax for good when it's disturbed. So at low or limiting minima the defect was undone and the film relaxed, and any gain of over 0.05 eV was added back there, and at each minimum that is nearer to that film than to the first. That test can miss a gain, so a low site may still owe some of its depth to one. It can also find a gain that a form hadn't taken, which puts that form too high. At −1, H was also searched throughout the cell as a hydroxyl beside two electrons that metals trap, mostly by drawing two metals together as the O between them made way. That search was at (¼, ¼, ¼), and passed over any form whose undoing left the glass itself lower. Each such form has its own correction for images. It had no hops, so how fast it arises is unknown. The table's energies are r²SCAN single points at 540 eV on the search's structures. An O's lowest minimum may also be one that the search for hops came upon, and the low sites were searched hardest. The cell's lowest were relaxed again at 540 eV. A linear fit of ours, of the hybrids' energies to interatomic distances, then picked any further minima of charge +1 that a hybrid might put under the lowest, and up to three of those were converged too. One was passed over if it lay in another relaxed film, or if its own or a neighbour's undoing showed a gain in r²SCAN, or by that fit one of over half its depth in a hybrid. No value is the fit's. A formation energy has the Fermi level at the same method's conduction edge, with the atoms at rest, counts O from ½O₂ and H from ½H₂, and has Kumagai and Oba's correction for a charge's images, as the mean over the cell's converged structures at that charge. The level is the Fermi level at which the lowest forms that were found at the two charges tie, wherever they lie in the cell. It's counted from that edge, so one in the gap is negative. Lengths, charges and harmonic wavenumbers are r²SCAN's. In, Ga and Zn count as bonded to O within 2.65, 2.35 and 2.5 Å, and to H within 2.45, 2.2 and 2.25. A bond to O is broken or made if it passes that by 0.15 Å on both sides.", "film's_making": "The film is modelled by 8 cubic, periodic and stoichiometric cells of 168 atoms, with no surface and no hydrogen of their own. A learned potential cooled each from a melt, at 10 K/ps from 1,900 to 700 K, in a swollen box that it then released, which left it less dense, with wider voids. r²SCAN relaxed the cells to zero pressure, though a cube keeps a shear stress of about 1 GPa, and aged them: it put a vacancy (neutral, and +2) or a proton at each O, or a hydride beside each metal atom, relaxed, undid that and relaxed again, and kept any form that was over 0.04 eV lower with no O–O or metal–metal bond. A wider search can still find lower ones. A sputtered or ALD film isn't made so, and its structure may differ.", "known_errors": "In six cells of different compositions, r²SCAN's search for the proton went on with more starts at every O and about 70% more hops, which lowered the lowest site in one, by 0.06 eV. An anneal by a learned potential, of 32 ps at up to 900 K, then led to a deeper site in two, by 0.12 and 0.18 eV (9 and 15% of the long-range barrier), or in all six, by up to 0.5, if changes that span the cell count. None of those cells was of lowered density. Some of a site's depth in a hybrid may be a gain of the film's that r²SCAN lacks. The remaining tests were of defects at single sites in such films. Forms in five compositions were relaxed again in cells eight times as large, in r²SCAN at the lower cutoff and with no new search. Some bare vacancies then gave their electrons to the band, and fell by 0.4 to 1.5 eV (30% of r²SCAN's gap or more), so the small cell can hold forms that a film wouldn't. They were all three neutral ones whose filled level lay within 0.3 eV of the conduction edge, three of 13 from there to 0.7, and seven of nine at +1 within 0.6, but none of 13 deeper forms. With electrons kept at the defect, 39 levels moved by 0.05 eV (root mean square; 4% of that gap), and 81 formation energies by 0.06, but 20 others, in which more than five atoms move over 0.5 Å, by 0.18 (15%). At the same structures, 16 r²SCAN levels differed in VASP by 0.04 eV, and 40 formation energies by 0.07 (root mean squares; 3 and 5% of the gap). From each method's conduction edge, 29 levels lay on average 0.57 eV higher in r²SCAN than in the RPA with G₀W₀'s edge, and 0.40 higher in HSE06 (19 and 14% of G₀W₀'s gap). DD-PBE0's and HISS's differed from the RPA's by 2 and 5% of it (root mean squares), though their gaps are 17% wider. Those tests were made before the hydroxyl was searched at −1. With about twice the starts its energy stayed within 0.05 eV at 17 of 24 sites, fell at six, by up to 0.3 eV (about 25% of r²SCAN's gap), and rose at one, by 0.4. A site then also starts from the whole cell's other minima, which lowered about one in eight, by a median of 0.3 eV and up to 1.2. Others may be missed by as much. In cells eight times as large, 20 forms with two electrons trapped beside one H were relaxed again too. Five of the nine whose filled level lay over r²SCAN's conduction edge or within 0.3 eV of it gave them to the band, but none of 11 deeper ones. With their electrons kept, their levels moved by 0.05 eV (root mean square; 3% of r²SCAN's gap). With the hydroxyl, 13 r²SCAN levels differed in VASP by 0.02 eV (2% of the gap), and 11 lay on average 0.57 eV over the RPA's, HSE06's 0.36 over, DD-PBE0's 0.04 under and HISS's 0.06 over (19, 12, 1 and 2% of G₀W₀'s gap). The correction for images puts its whole charge at the H, which by a model of two point charges lowers its level by about 0.02 eV.", "lab_check": "We found no measured thermodynamic level or formation energy of this defect in an amorphous film, so those and their trends with composition are unchecked. r²SCAN and HSE06 make H a shallow donor in crystalline ZnO, In₂O₃ and β-Ga₂O₃, as H or muonium is observed to be, while DD-PBE0 and HISS put its (+1/−1) level 0.3 eV under β-Ga₂O₃'s conduction edge. In dense amorphous InGaZnO₄ each method makes the lowest H⁺ stabler than the lowest H⁻ up to the conduction edge, in all eight cells, and in HSE06 no neutral atom was stable at any of 58 sites, as measured carriers and muons imply. A hydroxyl beside two trapped electrons, which was searched after that check, is stabler than the cell's lowest H⁺ at the edge in one of them in DD-PBE0 and HISS, and in none in r²SCAN or HSE06. With no bar set, H⁻'s filled level there (at the 50 or so sites where it stood out from the valence band) was on average 27% shallower in HSE06 than a measured state that grows with H but may be OH's, and 3 to 6% deeper in HISS and DD-PBE0. Five of hydrogen's harmonic wavenumbers in crystalline ZnO and In₂O₃ were 5.3% from measured ones in r²SCAN (root mean square, with the stretches' anharmonicity taken out), which just misses our bar of 5%. HSE06's gap of amorphous InGaZnO₄ is 21% under measured ones, and DD-PBE0's and HISS's are 8 to 9% over.", "cell": {"name": "cell 6", "atoms": "In24 Ga24 Zn24 O96", "side_Å": 13.49, "film's_density_g/cm³": 5.24, "defects_per_cm³": "4e+20"}, "table_in_r²SCAN": {"columns": "the O and its metals; and at its lowest minimum, H's distances to that O and to the next in Å, the furthest move of an atom of the film in Å, and the energy. Energies are in eV, over the table's lowest.", "rows": ["72 In2Ga 0.972 2.52 0.5 0.87", "73 InGaZn 0.987 1.85 0.5 0.94", "74 Ga2Zn 0.991 1.85 0.3 0.36", "75 In4 0.972 2.41 0.4 1.51", "76 InGa2 0.989 1.91 1.1 0.89", "77 InGaZn 0.990 1.87 0.4 0.49", "78 In3Ga 0.969 2.45 1.1 0.81", "79 In2Ga 0.992 1.81 0.5 0.99", "80 In3Zn 0.979 2.21 2.1 0.57", "81 In3Zn 0.974 2.30 1.1 1.78", "82 In2Zn2 0.975 2.36 0.6 1.14", "83 In3Ga 0.977 2.03 0.8 1.52", "84 In2Zn 0.986 1.93 1.4 0.56", "85 In2Ga 0.966 2.56 1.1 0.91", "86 Ga2Zn 0.969 2.96 0.5 1.41", "87 InGaZn2 0.974 2.06 0.5 0.83", "88 InGa2Zn 0.971 2.56 0.6 1.61", "89 GaZn2 0.968 2.76 0.9 0.90", "90 InGaZn 0.973 2.27 0.5 0.95", "91 Ga2Zn2 0.967 2.57 1.5 0.90", "92 In3Zn 0.979 1.75 0.9 0.94", "93 GaZn2 0.966 2.94 0.3 0.70", "94 In2Ga 0.989 1.88 1.1 1.21", "95 In3Ga 0.970 2.14 1.3 0.73", "96 InGa2 0.965 3.02 1.0 0.88", "97 GaZn2 0.976 1.97 1.2 0.66", "98 InGaZn 0.976 2.08 2.2 0.39", "99 In2Ga 1.001 1.82 0.4 0.55", "100 InGaZn 0.972 2.56 1.8 0.84", "101 Ga2Zn 0.988 1.97 0.6 0.69", "102 In2Ga 1.041 1.53 0.4 1.09", "103 Ga3Zn 1.029 1.61 0.9 1.49", "104 InGaZn2 0.968 2.69 0.6 0.39", "105 InZn2 0.965 2.44 0.3 1.14", "106 InZn2 0.970 2.53 0.3 0.36", "107 InGaZn2 0.974 2.05 1.0 0.87", "108 Ga2Zn 0.966 2.52 0.3 0.58", "109 InGaZn 0.967 2.55 1.9 0.25", "110 InGaZn 0.994 1.83 0.4 0.51", "111 InGaZn2 0.968 2.73 2.1 0.34", "112 InGa2 0.989 1.79 2.1 0.37", "113 Ga2Zn 0.988 2.18 0.5 1.88", "114 GaZn2 0.971 2.24 1.1 0.52", "115 In3Ga 0.986 1.79 0.7 1.44", "116 InGaZn2 0.996 1.82 1.3 1.06", "117 InGa2Zn 1.018 1.61 0.6 1.90", "118 In2Zn 0.992 1.73 0.6 0.49", "119 In2Ga 0.973 2.17 0.5 0.45", "120 InZn2 0.968 2.44 0.2 0.32", "121 GaZn2 0.973 2.16 0.8 0.89", "122 InGaZn 0.971 2.69 0.3 1.00", "124 InGaZn 0.969 2.90 0.3 0.79", "125 GaZn2 0.977 1.93 2.6 0.00", "126 InZn2 0.970 2.78 0.4 0.29", "127 InGaZn 0.968 2.76 0.2 0.55", "128 InGa2 1.004 1.56 0.6 0.83", "129 InGa2 0.970 2.16 1.2 0.70", "130 In2GaZn 0.986 1.92 0.5 1.05", "131 InGa2 1.023 1.51 1.2 1.17", "132 In2GaZn 1.080 1.35 0.6 0.72", "133 GaZn2 0.972 2.23 1.1 0.48", "134 Ga2Zn 0.966 2.79 1.1 1.11", "135 In2GaZn 0.980 1.87 0.9 0.62", "136 Ga3 0.972 2.09 1.2 1.39", "137 InGaZn 1.014 1.55 0.5 0.94", "138 In3 0.987 1.78 0.7 0.22", "139 In2Zn2 0.987 1.80 0.7 1.09", "140 In2Zn2 1.048 1.53 2.1 0.46", "141 InGa2 0.988 2.12 0.4 1.19", "142 InGaZn 0.992 1.80 0.8 0.77", "143 InZn3 0.971 2.66 0.7 0.85", "144 Ga2Zn 0.978 2.39 0.2 1.09", "145 In2Zn2 0.975 2.13 0.6 1.29", "146 In3 1.017 1.57 1.1 0.84", "147 InGaZn 0.972 2.32 2.2 0.35", "148 In2Ga 0.984 1.97 0.4 0.65", "149 In3Zn 0.982 2.18 0.6 1.38", "150 In2Ga 0.982 1.93 2.6 0.61", "151 Ga2Zn2 0.996 1.76 0.5 1.09", "152 In4 0.987 1.82 2.1 0.60", "153 In2GaZn 0.993 1.74 1.0 1.08", "154 Ga2Zn 0.971 2.62 0.2 1.13", "155 InGa2 0.977 2.50 0.3 1.36", "156 InGa2 0.995 1.82 0.6 1.37", "157 InGaZn 0.976 2.20 0.3 1.10", "158 InGaZn2 0.968 2.86 1.5 0.47", "159 In2Ga 0.974 2.32 0.5 0.61", "160 In2GaZn 1.004 1.80 0.9 0.96", "161 In2GaZn 0.992 1.87 1.2 1.03", "162 InZn2 0.966 2.39 0.8 0.16", "163 InGaZn2 1.001 1.67 0.4 0.94", "164 In2Zn2 0.998 1.64 1.0 0.65", "165 InGaZn 0.967 2.79 0.2 1.04", "166 In3 0.983 1.87 0.4 0.58", "167 Ga2Zn 0.981 2.14 0.3 1.10"], "mean_eV": 0.86, "standard_deviation_eV": 0.39, "mean_by_metals_eV": {"InZn2": "0.45 at 5 sites", "In3": "0.55 at 3 sites", "GaZn2": "0.59 at 7 sites", "InGaZn2": "0.70 at 7 sites", "InGaZn": "0.73 at 15 sites", "In2Ga": "0.79 at 10 sites", "In2GaZn": "0.91 at 6 sites", "In2Zn2": "0.93 at 5 sites", "InGa2": "0.97 at 9 sites", "Ga2Zn": "1.04 at 9 sites", "In3Ga": "1.12 at 4 sites", "In3Zn": "1.17 at 4 sites"}}, "O_on_which_no_minimum_was_kept": {"In2Zn2": 1}, "cell's_gap_eV": {"r²SCAN": 1.4, "HSE06": 2.55, "DD-PBE0": 3.81, "HISS": 3.44, "HSE06, relaxed": 2.63}, "lowest_at_charge_+1": [{"site": "O 125 (GaZn2)", "its_metals_in_the_perfect_film_(and_how_many_O_each_has)": "Zn at 1.90 Å (4 O), Ga at 1.91 Å (5 O), Zn at 1.96 Å (4 O)", "hydrogen_is": "a hydroxyl", "hydrogen": [{"nearest_O_Å": 0.977, "next_O_Å": 1.93, "between_those_O_Å": 2.8, "nearest_O's_metals": "Ga at 1.87 Å (4 O), Zn at 2.00 Å (4 O)", "Bader_charge_e": 0.61}], "H's_wavenumbers_cm⁻¹": [3500, 1082, 625], "film's_change": {"furthest_move": "Zn by 2.57 Å", "move_over_0.5_Å": "2 Zn, 1 In and 1 O", "bonds_broken": "1 In–O, 1 Ga–O and 6 Zn–O", "bonds_made": "1 In–O and 5 Zn–O"}, "atoms_within_3.5_Å_xyz": "H 0.00 0.00 0.00; O -0.14 0.20 -0.95; O -0.29 0.50 1.84; O 2.33 0.55 0.32; Zn -0.38 2.19 -0.98; Ga -1.07 -1.13 -1.89; Zn -1.94 1.43 1.55; O -1.21 -2.45 1.05; In 1.52 1.65 1.92; In -0.44 -1.35 2.65; O 0.04 -2.59 -1.59; O -2.21 2.24 -0.26; Zn 2.55 1.26 -1.43; O 0.30 3.11 0.65; Zn 1.81 -2.58 -0.91; O -2.85 -1.08 -1.36", "formation_energy_eV": {"r²SCAN": -1.08, "HSE06": -0.85, "DD-PBE0": -0.3, "HISS": -0.47, "HSE06, relaxed": -0.82}, "notes": ["Here or in a minimum beside it the film itself has relaxed for good, for which 0.09 eV, from the search, was added to every method's energy."]}, {"site": "O 125 (GaZn2)", "its_metals_in_the_perfect_film_(and_how_many_O_each_has)": "Zn at 1.90 Å (4 O), Ga at 1.91 Å (5 O), Zn at 1.96 Å (4 O)", "hydrogen_is": "a hydroxyl", "hydrogen": [{"nearest_O_Å": 0.978, "next_O_Å": 1.84, "between_those_O_Å": 2.66, "nearest_O's_metals": "Ga at 1.87 Å (4 O), Zn at 1.99 Å (4 O)", "Bader_charge_e": 0.62}], "H's_wavenumbers_cm⁻¹": [3471, 1069, 577], "film's_change": {"furthest_move": "Zn by 2.62 Å", "move_over_0.5_Å": "2 Zn, 1 In and 1 O", "bonds_broken": "1 In–O, 1 Ga–O and 6 Zn–O", "bonds_made": "1 In–O and 5 Zn–O"}, "atoms_within_3.5_Å_xyz": "H 0.00 0.00 0.00; O -0.64 0.24 -0.70; O 1.65 0.53 0.62; Zn -0.97 2.20 -0.64; Ga -1.64 -1.10 -1.55; O -0.91 0.58 2.32; Zn 2.04 1.31 -1.10; O -0.54 -2.57 -1.26; Zn 1.23 -2.61 -0.59; In 0.90 1.68 2.27; O -0.30 3.14 0.99; O -1.81 -2.43 1.38; In -1.04 -1.31 2.97; Zn -2.53 1.45 1.88", "formation_energy_eV": {"r²SCAN": -1.07, "HSE06": -0.85, "DD-PBE0": -0.3, "HISS": -0.46, "HSE06, relaxed": -0.81}, "notes": ["Here or in a minimum beside it the film itself has relaxed for good, for which 0.09 eV, from the search, was added to every method's energy."]}, {"site": "O 162 (InZn2)", "its_metals_in_the_perfect_film_(and_how_many_O_each_has)": "Zn at 1.89 Å (4 O), Zn at 1.99 Å (4 O), In at 2.08 Å (5 O)", "hydrogen_is": "a hydroxyl", "hydrogen": [{"nearest_O_Å": 0.966, "next_O_Å": 2.39, "between_those_O_Å": 2.86, "nearest_O's_metals": "Zn at 1.96 Å (4 O), In at 2.13 Å (5 O)", "Bader_charge_e": 0.6}], "H's_wavenumbers_cm⁻¹": [3761, 800, 627], "film's_change": {"furthest_move": "Zn by 0.80 Å", "move_over_0.5_Å": "1 Zn and 1 O", "bonds_broken": "2 Zn–O"}, "atoms_within_3.5_Å_xyz": "H 0.00 0.00 0.00; O 0.25 0.24 -0.90; O 0.53 -2.30 0.39; Zn -0.01 -1.30 -2.08; In -0.68 1.91 -1.84; Ga 2.16 -2.35 -0.41; Ga -0.80 -3.32 -0.23", "formation_energy_eV": {"r²SCAN": -0.92, "HSE06": -0.84, "DD-PBE0": -0.35, "HISS": -0.63, "HSE06, relaxed": -0.8}}], "lowest_H⁻_at_charge_−1,_from_171_starts": [{"hydrogen_is": "H on metal", "hydrogen": [{"nearest_O_Å": 2.551, "its_metals": "Ga at 1.56 Å (3 O), Zn at 2.13 Å (4 O)", "Bader_charge_e": -0.43}], "H's_wavenumbers_cm⁻¹": [1919, 744, 644], "film's_change": {"furthest_move": "Ga by 0.97 Å", "move_over_0.5_Å": "1 Ga", "bonds_broken": "1 Ga–O and 1 Zn–O"}, "atoms_within_3.5_Å_xyz": "H 0.00 0.00 0.00; Ga -1.37 -0.28 -0.70; Zn -0.08 1.09 1.83; O 0.54 -0.71 2.39; Ga 1.51 -1.79 1.17; O 1.75 0.80 -1.81; O -2.54 0.50 0.55; O 1.52 1.98 0.93; Ga 2.56 0.92 -0.14; O -1.34 0.49 -2.43; O 0.86 -2.72 -0.26; O -1.92 -2.03 -0.91; O 2.89 -0.65 0.77; O -0.96 2.79 1.16; Ga 0.54 3.41 0.27; In 0.33 1.86 -2.94", "formation_energy_eV": {"r²SCAN": 0.37, "HSE06": 0.23, "DD-PBE0": -0.32, "HISS": -0.2, "HSE06, relaxed": 0.18}}, {"hydrogen_is": "H on metal", "hydrogen": [{"nearest_O_Å": 2.772, "its_metals": "Zn at 1.65 Å (3 O), Zn at 1.75 Å (3 O)", "Bader_charge_e": -0.42}], "H's_wavenumbers_cm⁻¹": [1532, 968, 495], "film's_change": {"furthest_move": "Zn by 1.66 Å", "move_over_0.5_Å": "2 Zn", "bonds_broken": "1 In–O and 1 Zn–O", "bonds_made": "1 In–O"}, "atoms_within_3.5_Å_xyz": "H 0.00 0.00 0.00; Zn 0.11 -0.58 1.54; Zn -1.11 1.24 -0.53; O -0.65 1.00 2.50; O -0.81 1.47 -2.43; O -0.08 3.02 -0.41; O -2.71 1.32 0.52; O 0.04 -2.42 1.92; O 2.05 1.80 -1.72; Ga 0.68 2.22 2.36; O 1.83 -0.51 2.83", "formation_energy_eV": {"r²SCAN": 0.56, "HSE06": 0.39, "DD-PBE0": -0.1, "HISS": 0.14, "HSE06, relaxed": 0.32}}], "level_(+1/−1)_with_H⁻_alone_at_−1,_from_the_conduction_edge_eV": {"r²SCAN": 0.72, "HSE06": 0.54, "DD-PBE0": 0.02, "HISS": 0.22, "HSE06, relaxed": 0.5}, "methods_agree_on_its_sign": true, "lowest_hydroxyls_beside_two_trapped_electrons_at_charge_−1,_from_367_starts": [{"hydrogen_is": "a hydroxyl", "hydrogen": [{"nearest_O_Å": 0.964, "next_O_Å": 2.24, "between_those_O_Å": 3.05, "nearest_O's_metals": "Zn at 2.06 Å (5 O), In at 2.19 Å (6 O)", "Bader_charge_e": 0.57}], "trapped_electrons": {"of_the_highest_filled_level": "In with 3 O has 25% (and gains 0.85 e), Zn with 3 O has 14% (and gains 0.29 e)", "closest_of_those_metals": "In–Zn at 2.62 Å, against 3.12 in the perfect film"}, "H's_wavenumbers_cm⁻¹": [3762, 856, 411], "film's_change": {"furthest_move": "O by 2.77 Å", "move_over_0.5_Å": "1 O and 1 In", "bonds_broken": "2 In–O and 1 Zn–O", "bonds_made": "1 In–O and 1 Zn–O"}, "atoms_within_3.5_Å_xyz": "H 0.00 0.00 0.00; O 0.75 -0.57 0.19; O -1.50 0.44 -1.61; Zn -0.04 -0.36 -2.59; Zn 1.47 -0.73 2.11; In 2.63 -0.58 -0.93; O -2.36 -1.91 0.10; Ga -2.93 -0.66 -1.15; O 1.78 1.28 2.39; In -2.34 -0.76 2.16; O 1.80 0.17 -2.81; O 2.87 1.61 -0.85; O -0.11 -2.38 -2.51", "formation_energy_eV": {"r²SCAN": 0.05, "HSE06": -0.18, "DD-PBE0": -0.68, "HISS": -0.44, "HSE06, relaxed": -0.22}, "notes": ["The film doesn't go back once this form is undone, but in r²SCAN stays 1.68 eV over where it began, which could hide a gain of its own."]}, {"hydrogen_is": "a hydroxyl", "hydrogen": [{"nearest_O_Å": 0.963, "next_O_Å": 3.34, "between_those_O_Å": 3.56, "nearest_O's_metals": "Zn at 2.00 Å (3 O), In at 2.14 Å (5 O)", "Bader_charge_e": 0.58}], "trapped_electrons": {"of_the_highest_filled_level": "Ga with 3 O has 21% (and gains 0.70 e), Zn with 3 O has 19% (and gains 0.43 e)", "closest_of_those_metals": "Ga–Zn at 2.35 Å, against 2.93 in the perfect film"}, "H's_wavenumbers_cm⁻¹": [3802, 821, 499], "film's_change": {"furthest_move": "O by 2.69 Å", "move_over_0.5_Å": "8 O, 1 Ga, 2 Zn and 1 In", "bonds_broken": "1 In–O, 2 Ga–O and 2 Zn–O", "bonds_made": "3 Ga–O and 1 Zn–O"}, "atoms_within_3.5_Å_xyz": "H 0.00 0.00 0.00; O 0.27 0.04 -0.92; Zn -0.17 -1.57 -2.02; In -0.54 1.72 -1.96; O 0.65 3.21 0.66; O 0.90 -3.22 0.36; O 3.24 -1.08 0.24; Ga 2.33 -2.48 -0.51; Ga -0.74 -3.33 -0.57; O 1.40 2.43 -2.06; O -2.53 0.81 -2.25", "formation_energy_eV": {"r²SCAN": -0.02, "HSE06": -0.27, "DD-PBE0": -0.76, "HISS": -0.53, "HSE06, relaxed": -0.31}, "notes": ["The film doesn't go back once this form is undone, but in r²SCAN stays 2.42 eV over where it began, which could hide a gain of its own."]}, {"hydrogen_is": "a hydroxyl", "hydrogen": [{"nearest_O_Å": 0.967, "next_O_Å": 3.08, "between_those_O_Å": 3.7, "nearest_O's_metals": "Zn at 1.98 Å (4 O), Zn at 2.20 Å (5 O), In at 2.42 Å (2 O)", "Bader_charge_e": 0.58}], "trapped_electrons": {"of_the_highest_filled_level": "In with 2 O has 44% (and gains 1.10 e)"}, "H's_wavenumbers_cm⁻¹": [3736, 789, 632], "film's_change": {"furthest_move": "In by 2.18 Å", "move_over_0.5_Å": "2 In, 2 O and 3 Zn", "bonds_broken": "4 In–O, 1 Ga–O and 2 Zn–O", "bonds_made": "1 In–O, 1 Ga–O and 3 Zn–O"}, "atoms_within_3.5_Å_xyz": "H 0.00 0.00 0.00; O 0.45 0.76 0.38; Zn -0.22 1.22 2.19; Zn 2.65 0.62 0.37; In -0.30 2.83 -0.62; O -3.07 -0.18 -0.24; O 2.85 -1.35 0.21; O -1.79 -1.05 -2.45; O -2.20 0.62 2.35", "formation_energy_eV": {"r²SCAN": 0.34, "HSE06": 0.05, "DD-PBE0": -0.38, "HISS": 0.0, "HSE06, relaxed": 0.0}}], "that_level_with_the_lower_of_H⁻_and_a_hydroxyl_beside_two_trapped_electrons_eV": {"r²SCAN": 0.53, "HSE06": 0.29, "DD-PBE0": -0.2, "HISS": 0.05, "HSE06, relaxed": 0.25}, "methods_agree_on_that_one's_sign": false, "notes": ["The defect was undone at 56 minima of charge +1, and gains of up to 0.09 eV were added back at 34 of all 391."], "run_times": ["rough r²SCAN relaxations of a search, in our DFT code, 173 runs (168 to 169 atoms): 156 to 3,323 s each on 4 vCPUs (AMD EPYC, Intel Xeon).", "r²SCAN single points at the search's sites, with the search for lower states, in our DFT code, 4 runs (169 atoms): 99 to 115 s each on one H200.", "r²SCAN relaxation and single point, in our DFT code, 7 runs (169 atoms): 13 to 20 s each on one H200.", "single points in HSE06, DD-PBE0, HISS, with the search for lower states, in our DFT code, 20 runs (168 to 169 atoms): 39 to 81 s each on one H200.", "HSE06 relaxation and single point, in our DFT code, 8 runs (168 to 169 atoms): 22 to 35 s each on one H200.", "r²SCAN relaxation and single point, in our DFT code, 6 runs (168 to 169 atoms): 252 to 481 s each on 8 vCPUs (AMD EPYC, Intel Xeon).", "rough r²SCAN relaxations of a search, in our DFT code (168 atoms): 49 s on 8 vCPUs (AMD EPYC).", "single points in r²SCAN, HSE06, DD-PBE0, HISS, with the search for lower states, in our DFT code (168 atoms): 127 s on one H200.", "single points in HSE06, with the search for lower states, in our DFT code (168 atoms): 37 s on one H200.", "the whole cell's rough r²SCAN force constants, by finite differences, in our DFT code, 17 runs (169 atoms): 131 to 169 s each on one H200.", "r²SCAN saddle search and single point, in our DFT code, 12 runs (169 atoms): 13 to 22 s each on one H200.", "HSE06 saddle search and single point, in our DFT code, 12 runs (169 atoms): 34 to 48 s each on one H200.", "the molecule H₂ in each method, in our DFT code (2 atoms): 47 s on one H200.", "r²SCAN saddle search and single point, in our DFT code, 5 runs (169 atoms): 223 to 342 s each on 8 vCPUs (AMD EPYC, Intel Xeon).", "single points in HSE06, DD-PBE0, HISS, with the search for lower states, in our DFT code, 8 runs (169 atoms): 43 to 71 s each on one H100.", "HSE06 saddle search and single point, in our DFT code, 5 runs (169 atoms): 39 to 105 s each on one H100.", "the whole cell's rough r²SCAN force constants, by finite differences, in our DFT code, 5 runs (169 atoms): 142 to 191 s each on one H100.", "r²SCAN force constants by finite differences, in our DFT code, 7 runs (169 atoms): 11 to 17 s each on one H200.", "HSE06 relaxation and single point, in our DFT code, 3 runs (169 atoms): 26 to 38 s each on one H100.", "r²SCAN force constants by finite differences, in our DFT code, 3 runs (169 atoms): 421 to 626 s each on 8 vCPUs (AMD EPYC, Intel Xeon)."]}